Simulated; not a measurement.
{"formula": "Au14SnGe", "space_group": "Amm2", "property": "orbital make-up of the electronic states", "method": {"name": "r²SCAN, with Löwdin's projections of the states", "program": "our DFT code", "known_error": "In our tests on 61 crystals, our DFT code and VASP agreed within 0.05 eV on a centre and 1 point on a share nine times in ten, but another choice of orbitals often changes a share by 10 to 60% of itself, and typically moves a centre by 0.1 eV, or by 0.3 for an early metal's d and 0.7 for a metal's p."}, "notes": ["Our DFT code projects the states on free atoms' orbitals, made orthogonal by Löwdin's method, and our own script averages over energy, so counts and shares are approximate.", "A shell's centre is the mean energy of the middle 80% of its filled states, over all its element's atoms, and its marks are the means around their 10% and 90% points. Its count includes its share of the bonds, so a formally empty shell has one too.", "Energies are from the Fermi level, and states are counted down to −12 eV, or −17 for Sn 5s, Sn 5p, Ge 4s and Ge 4p. A shell may have gaps between its marks, so its centre is a mean and needn't be a level. Weight in a distant band can pull a mark far out, and the centre too.", "Densities of states are of both spins, and are converged to about 5%, except beside narrow peaks and in dips. Those at the Fermi level are averaged over about 0.1 eV, so beside a steep edge they take in its tail.", "These states are calculated without spin–orbit coupling, which would split Au 5d and Sn 5p."], "caution": "Some of these results are doubtful; see the notes after them.", "structure": {"cell": {"a": 9.589, "b": 5.923, "c": 10.103}, "sites": [["Au", "2a", 0, 0, 0], ["Au", "2a", 0, 0, 0.5003], ["Au", "4c", 0.2479, 0, 0.1676], ["Au", "4c", 0.251, 0, 0.6668], ["Au", "4d", 0, 0.2488, 0.7487], ["Au", "4e", 0.5, 0.2477, 0.2513], ["Au", "8f", 0.2474, 0.2481, 0.4171], ["Sn", "2b", 0.5, 0, 0.9985], ["Ge", "2b", 0.5, 0, 0.5041]], "relaxed_in": "r²SCAN", "starting_structure": "a calculated one from the Alexandria database"}, "values": {"filled_shells": {"Au 5d": {"electrons_per_atom": 9.7, "centre_eV": -4.34, "lower_mark_eV": -6.3, "upper_mark_eV": -2.4}, "Sn 5s": {"electrons_per_atom": 1.6, "centre_eV": -7.47, "lower_mark_eV": -11.0, "upper_mark_eV": -1.3}, "Sn 5p": {"electrons_per_atom": 2.8, "centre_eV": -4.57, "lower_mark_eV": -8.5, "upper_mark_eV": -0.7}, "Ge 4s": {"electrons_per_atom": 1.8, "centre_eV": -7.97, "lower_mark_eV": -11.1, "upper_mark_eV": -1.6}, "Ge 4p": {"electrons_per_atom": 2.8, "centre_eV": -4.22, "lower_mark_eV": -8.0, "upper_mark_eV": -0.6}}, "states_at_the_fermi_level_per_eV_per_atom": 0.27, "mean_states_per_eV_per_atom_in_ranges_from_the_fermi_level": {"−1.5 to 0 eV": 0.32, "−0.3 to 0 eV": 0.29, "0 to 0.3 eV": 0.29, "0 to 1.5 eV": 0.28}, "shares_at_the_fermi_level_percent": {"Au 5d": 26, "Ge 4p": 10, "Sn 5p": 10, "Sn 5s": 2, "Ge 4s": 2, "the rest": 51}, "states_at_the_fermi_level_per_eV_per_atom_of_its_element": {"Au 5d": 0.079, "Sn 5s": 0.093, "Sn 5p": 0.43, "Ge 4s": 0.076, "Ge 4p": 0.43}}, "ground_state": {"method": "r²SCAN", "program": "our DFT code", "energy_above_hull_meV_per_atom": 65, "magnetic_order": "none"}, "notes_on_the_results": {"notes": ["Within 1.5 eV of the Fermi level the density of states, per eV and atom and averaged over about 0.1 eV, is highest (0.42) at the lower end of that range. Within 1.5 eV of the Fermi level it is lowest (0.25) at +0.75 eV.", "The rest of the states lies in shells that aren't named, such as most elements' outer s, or in no orbital, as between the atoms. At the Fermi level it is so large that the named shells are a poor description. Most metals' empty p shells aren't projected on, so their neighbours' counts and shares take in part of that weight."]}, "run_times": {"this_property": ["Our DFT code, r²SCAN single point with density of states (16 atoms, 196 k-points, 1,183-point k-mesh for the density of states): 3.0 min on 16 vCPUs (Intel Xeon)."]}}